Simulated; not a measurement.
{"subject": "Segregation of O as an interstitial to the Σ11 (113)[1-10] symmetric tilt boundary of CoSi2 (fluorite)", "series": ["Guests as interstitials at the Σ11 (113)[1-10] symmetric tilt boundary of CoSi2 (fluorite), in which the guest changes", "O as an interstitial at the grain boundaries of CoSi2 (fluorite), in which the boundary changes"], "method": "Plane-wave PAW r²SCAN, at a cutoff of 540 eV, with no spin–orbit coupling, zero-point energy or entropy. The periodic cell has 180 sites and one guest for every 0.94 nm² of the boundary, 8.4 Å from its images. Its size is fixed, and its second boundary, whose atoms are held, is 12.1 Å away. The learned potential PET-MAD proposed forms at the boundary from 66 starts. r²SCAN relaxed 15 of those forms, mostly the likeliest to be lowest. The perfect crystal, in a cell of 96 sites, was searched likewise. The potential also started the guest on the host's sites, with that atom pushed into a hole or onto the face, and in further holes. Forms that DFT found lower from those are included. Throughout, the perfect crystal included, the guest is an added atom. It may prefer another sort of site, which isn't compared here. A guest beside a vacancy wasn't tried, and a large one may lie lower there. Relaxations ran to 0.015 eV/Å, looser than the program's default, on 4 k-points with a Gaussian smearing of 0.25 eV. Each energy is a single point on 25 k-points, at a smearing of 0.15 eV, with a search for lower electronic states, extrapolated to no smearing. In those the program solves a few k-points and interpolates to the rest, which isn't its default, and the search's trials take a coarser mesh. The other cells' meshes are about as dense. The other methods are such single points on r²SCAN's lowest structures, scaled to their own volume of CoSi2: PBEsol (510 eV, lengths × 0.9993) and RPBE (510 eV, lengths × 1.0144). Neighbours are an element's atoms up to 1.25 times as far as its nearest. A Bader charge is left out where the program warned that the basins are ill-defined. A segregation energy is a form's energy less that of the guest's lowest form in the perfect crystal, so a negative one means that the boundary binds it. Whether the guest would dissolve or precipitate isn't tested.", "known_errors": "In our tests on 6 cases in conducting compounds, twice the area moved the lowest segregation energy by 0.03 eV on average (3% of the mean size, and at most 0.05 eV), and the change in the work of separation by 0.02 eV on average (2% of the mean size, and at most 0.03 eV). Harder searches on other potentials found a form over 0.05 eV lower, in the bulk or at the boundary, in 1 of 20 random cases, and on the faces in 1 of 20. The wider cells were of NiAl, RuAl and TiN, the searches were in those, ZrN and TaN, and neither had a silicide or an antisite. An added guest in a conducting compound has many forms. ", "lab_check": "Too few measurements could be compared to pass or fail our segregation energies in conducting compounds. Against the only one, a loosely measured free energy in NiAl, r²SCAN bound the guest too strongly, by 438% of the measured size.", "clean_boundary": {"method": "r²SCAN", "crystal": "fluorite", "sigma": 11, "disorientation_deg": 50.48, "energy_J_m2": 1.024, "excess_volume_A": 0.06, "work_of_separation_J_m2": 3.26, "roomiest_hole_radius_A": 2.29, "roomiest_hole_radius_in_the_bulk_A": 2.3, "repeat_in_coincidence_cells": 2, "found_by": "A search of 2,272 trials on interatomic potentials, ranked by the learned PET-MAD, varied the grains' slide, the boundary's number of atoms and its repeat, at the crystal's composition. r²SCAN relaxed the lowest candidates, and this is the lowest of those that ended soundly, or the simplest that ties with it."}, "doubts": ["Some of these results are doubtful; see the notes after them."], "in_the_perfect_crystal": [{"form": "interstitial", "r²SCAN": {"nearest_site_of_the_clean_cell_A": 1.33, "guest_to_neighbours_A": {"Si": [1.65, 1.65], "Co": [1.98, 1.98]}, "guest_Voronoi_volume_A3": 10.4, "largest_move_of_the_host_A": 0.32, "guest_Bader_charge_e": -1.7}}], "at_the_boundary": [{"form": "near a site of Co, whose atom it has pushed into a hole, on the plane", "such_places_per_nm2": 2.13, "r²SCAN": {"site_without_the_guest": {"neighbours": "7 Si at a mean 2.35 Å and 5 Co at a mean 2.65 Å", "Voronoi_volume_A3": 10.9}, "guest_to_the_pushed_atom_A": 4.82, "guest_off_that_site_A": 1.29, "guest_to_neighbours_A": {"Si": [1.68, 1.68]}, "guest_Voronoi_volume_A3": 11.3, "largest_move_of_the_host_but_for_the_pushed_atom_A": 0.26, "segregation_energy_eV": -1.24}}, {"form": "interstitial, 1.3 Å from the plane", "such_places_per_nm2": 2.13, "r²SCAN": {"nearest_site_of_the_clean_cell_A": 1.37, "guest_to_neighbours_A": {"Si": [1.69, 1.72], "Co": [1.92]}, "guest_Voronoi_volume_A3": 11.8, "largest_move_of_the_host_A": 0.39, "guest_Bader_charge_e": -1.64, "segregation_energy_eV": -1.16}}, {"form": "interstitial, on the plane", "such_places_per_nm2": 2.13, "r²SCAN": {"nearest_site_of_the_clean_cell_A": 1.51, "guest_to_neighbours_A": {"Si": [1.74, 1.74], "Co": [2.13, 2.19]}, "guest_Voronoi_volume_A3": 12.4, "largest_move_of_the_host_A": 0.24, "guest_Bader_charge_e": -1.62, "segregation_energy_eV": -1.12}}, {"form": "interstitial, 1.3 Å from the plane", "such_places_per_nm2": 2.13, "r²SCAN": {"nearest_site_of_the_clean_cell_A": 1.32, "guest_to_neighbours_A": {"Si": [1.67, 1.71], "Co": [1.92]}, "guest_Voronoi_volume_A3": 11.9, "largest_move_of_the_host_A": 0.44, "segregation_energy_eV": -1.08}}, {"form": "interstitial, on the plane", "such_places_per_nm2": 2.13, "r²SCAN": {"nearest_site_of_the_clean_cell_A": 2.12, "guest_to_neighbours_A": {"Si": [1.7, 1.7]}, "guest_Voronoi_volume_A3": 11.5, "largest_move_of_the_host_A": 0.45, "segregation_energy_eV": -0.97}}, {"form": "interstitial, 1.1 Å from the plane", "such_places_per_nm2": 2.13, "r²SCAN": {"nearest_site_of_the_clean_cell_A": 1.48, "guest_to_neighbours_A": {"Si": [1.7, 1.75], "Co": [1.97]}, "guest_Voronoi_volume_A3": 12.0, "largest_move_of_the_host_A": 0.41, "segregation_energy_eV": -0.96}}], "lowest_form": {"segregation_energy_eV": {"r²SCAN": -1.24, "PBEsol": -1.34, "RPBE": -1.18}, "agreement": "The methods agree on the sign. In r²SCAN, PBEsol and RPBE the boundary binds the guest. They span 0.16 eV, or 12% of the largest."}, "cohesion": {"method": "The cell is parted at the weakest cut that was found for the clean boundary (others may be as weak) by 13 Å of vacuum, with a dipole correction, and relaxed. The change in the work of separation is the guest's energy on the faces less that in its lowest form at the boundary (Rice and Wang's measure), so a positive one strengthens it and a negative one embrittles it. This is ideal brittle parting, with no plasticity, and it matters only as far as the guest gathers there. r²SCAN relaxed 4 of the potential's forms on the faces.", "lab_check": "Too few measurements could be compared to pass or fail our changes to cohesion in conducting compounds. r²SCAN had the right sign for 0 of 2 guests that mechanical tests find to strengthen NiAl's boundaries, or for 2 of 2 with the guest left where the cut finds it. No other compound was checked.", "doubts": ["Some of these results are doubtful; see the notes after them."], "with_the_guest_in_its_lowest_form_on_or_just_under_either_face": {"form": "added, 0.6 Å beyond the outermost plane of a face that ends in Co and Si", "r²SCAN": {"guest_to_neighbours_A": {"Si": [1.68, 1.7]}, "largest_move_of_the_host_A": 0.12, "guest_Bader_charge_e": -1.64, "change_in_work_function_eV": 0.01, "segregation_energy_eV": -2.91}, "change_in_work_of_separation_eV_per_guest": {"r²SCAN": -1.67, "PBEsol": -1.58, "RPBE": -1.73}, "at_this_coverage": {"r²SCAN": {"J_m2": -0.29, "percent_of_the_clean_work": -8.8}}, "agreement": "The methods agree on the sign. In r²SCAN, PBEsol and RPBE it lowers the work of separation of the boundary. They span 0.15 eV, or 9% of the largest."}, "with_the_guest_left_where_that_cut_finds_it": {"form": "added, 0.5 Å beyond the outermost plane of a face that ends in Co and Si, with an atom of Co pushed out of its site", "r²SCAN": {"site_without_the_guest": {"neighbours": "6 Si at a mean 2.34 Å and 4 Co at a mean 2.59 Å"}, "guest_to_the_pushed_atom_A": 5.47, "guest_off_that_site_A": 2.23, "guest_to_neighbours_A": {"Si": [1.68, 1.69]}, "largest_move_of_the_host_but_for_the_pushed_atom_A": 0.21, "guest_Bader_charge_e": -1.65, "change_in_work_function_eV": 0.02, "segregation_energy_eV": -2.48}, "change_in_work_of_separation_eV_per_guest": {"r²SCAN": -1.25, "PBEsol": -1.24, "RPBE": -1.34}, "at_this_coverage": {"r²SCAN": {"J_m2": -0.21, "percent_of_the_clean_work": -6.6}}, "agreement": "The methods agree on the sign. In r²SCAN, PBEsol and RPBE it lowers the work of this parting, which isn't the easiest. They span 0.10 eV, or 7% of the largest."}, "notes_on_the_results": {"doubts": ["In a form that counts on the faces, the pushed Co atom lies 5.5 Å from the guest. So they're nearly two separate defects, which may gain more by parting further than was allowed.", "In r²SCAN, on the faces, the cell without the guest is magnetic, which may be an artefact.", "So its faces are metastable, and the value of a guest that disturbs them is unsure by up to about 0.6 eV."]}}, "structure": {"about": "The lowest form at the boundary, relaxed in r²SCAN, in Å, from the guest outwards. The boundary is normal to z.", "cell": [[9.397, 6.233, 0.0], [-5.638, 6.233, 0.0], [0.0, 0.0, 24.167]], "atoms": "O 0.00 0.00 0.00; Si -1.56 -0.62 0.01; Si 1.57 -0.61 0.00; Si -0.05 2.21 1.45; Si -0.04 2.26 -1.46; Co 1.95 1.87 -0.01; Si -0.04 -2.47 -1.16; Co -1.97 1.89 0.00; Si -0.04 -2.51 1.11; Si -1.93 0.70 -2.14; Si 1.87 0.59 2.26; Si 1.86 0.64 -2.28; Si -1.93 0.59 2.26; Co 1.83 -1.73 2.04; Co 1.86 -1.68 -2.04; Co -1.89 -1.71 2.04; Co -1.91 -1.62 -2.11; Si 0.07 -1.06 -3.23; Si -0.03 -1.13 3.28; Co -0.03 1.14 3.47; Co -0.10 1.18 -3.50; Si 1.84 3.86 -1.13; Si 1.86 3.86 1.18; Si 3.76 -2.23 -1.11; Si 3.73 -2.31 1.14; Si -3.80 -2.28 -1.12; Si -3.77 -2.37 1.11; Si 3.78 2.17 1.44; Si -3.80 2.16 1.43; Si 3.76 2.23 -1.46; Si -3.78 2.22 -1.46; Co -0.13 -4.63 -0.06; Si -1.94 -3.92 -1.56; Si -1.92 -4.06 1.50; Co -1.90 -0.48 -4.40; Co -0.01 4.53 2.09; Co 0.01 4.60 -2.09; Si 3.72 -1.04 -3.30; Si 3.71 -1.14 3.30; Si -3.77 -1.14 3.29; Si -3.89 -1.07 -3.26; Co 3.73 1.14 3.48; Co 3.70 1.25 -3.53; Si 1.85 -2.75 -4.09; Co -3.71 1.19 -3.55; Co -3.79 1.14 3.47; Si 1.85 -2.84 4.05; Si -0.03 3.38 4.07; Si -1.90 -2.84 4.05; Si -1.91 -2.87 -4.07; Si -1.91 1.70 4.72; Si 1.85 1.68 4.75; Si -0.03 3.47 -4.10; Si 1.82 1.77 -4.76; Si -1.89 1.90 -4.80; Si -0.02 0.02 5.55; Si 0.06 0.14 -5.64; Co -0.08 -2.15 -5.25; Si 5.66 -0.69 0.05; Co -0.03 -2.29 5.26; Si -5.76 -0.72 0.06; Co 5.69 1.68 -0.05; Si 5.52 0.65 -2.38; Si -5.58 0.65 -2.36; Si 5.61 0.58 2.30; Si -5.66 0.55 2.30; Co -5.65 -1.75 2.08; Co -5.71 -1.66 -2.06; Si 1.87 5.08 3.33; Si 1.86 5.11 -3.39; Co -1.90 -5.06 -3.53; Co -1.90 -5.10 3.50; Si 3.73 3.38 4.08; Si -0.02 -4.44 -4.78; Si 3.73 3.48 -4.11; Si -0.02 -4.55 4.77; Si 3.73 0.02 5.57; Si 3.73 0.14 -5.60; Si -3.79 0.02 5.56; Co -3.73 -2.14 -5.27; Co 3.72 -2.15 -5.30; Co 1.85 3.93 5.29; Co 3.73 -2.29 5.27; Si -3.87 0.14 -5.65; Co -3.78 -2.29 5.27; Co 1.86 4.01 -5.34; Si 1.85 -1.72 6.46; Si 1.84 -1.60 -6.49; Si -1.90 -1.72 6.44; Co -1.90 0.66 -6.71; Co -1.90 0.59 6.74; Si -1.91 -1.66 -6.57; Co 1.85 0.57 6.78; Co 1.88 0.71 -6.81; Si 5.61 1.70 4.75; Co 7.48 0.01 -1.29; Si 5.61 1.79 -4.78; Si -0.03 4.51 6.45; Si -0.03 4.63 -6.50; Si -0.03 -3.28 -7.30; Si -0.03 -3.40 7.26; Si 1.85 2.83 7.28; Si -1.90 2.84 7.27; Si -0.03 1.14 7.97; Si -0.03 1.26 -7.99; Si -1.91 2.94 -7.30; Si 1.86 2.95 -7.35; Si -1.92 -6.14 -5.63; Si -5.66 -1.73 6.46; Si -5.66 -1.61 -6.50; Co 5.61 0.59 6.75; Co 5.60 0.71 -6.79; Si -3.79 -3.27 -7.31; Co -5.66 0.57 6.79; Si -3.78 -3.40 7.26; Si 3.74 1.14 7.98; Si -3.78 1.14 7.97; Co -5.70 0.71 -6.80; Si -1.91 -0.52 8.69; Si -3.78 1.26 -7.98; Si 3.74 1.28 -8.01; Si 1.85 -0.56 8.76; Si -1.92 -0.43 -8.76; Si 1.86 -0.44 -8.78; Co -0.03 3.39 8.53; Co 1.85 -2.85 8.52; Co -1.90 -2.84 8.53; Co 1.85 -2.73 -8.58; Co -1.91 -2.72 -8.59; Co -0.04 3.51 -8.57; Si 7.50 0.01 5.58; Si -1.92 -4.96 -8.02; Si -1.91 -5.09 7.98; Co 3.74 3.38 8.53; Si 0.04 -2.29 9.70; Co -0.04 0.13 -10.00; Si -0.02 -2.16 -9.76; Co 3.74 3.52 -8.60; Co -0.06 -0.01 10.02; Si 5.60 -0.53 8.70; Si 5.59 -0.44 -8.77; Si -5.66 -0.56 8.76; Si -5.66 -0.43 -8.78; Si 3.65 -2.27 9.72; Si 1.92 3.94 9.70; Si 3.72 -2.12 -9.77; Si -3.79 -2.12 -9.77; Co 3.74 0.19 -10.03; Si -3.86 -2.27 9.72; Co -3.78 0.20 -10.02; Co 3.75 0.04 10.03; Co -3.76 0.04 10.03; Si 1.85 4.08 -9.76; Si 0.00 2.27 10.51; Si -0.02 2.47 -10.57; Co -1.91 -1.69 10.79; Si -1.90 0.87 -10.93; Si 1.84 0.80 -10.96; Si 1.84 0.61 10.98; Si -1.91 0.77 10.98; Si -1.90 -3.77 -10.57; Si -1.88 -3.97 10.51; Si 1.84 -3.71 -10.68; Si 3.72 2.41 10.63; Si -3.80 2.41 10.63; Si 3.72 2.52 -10.68; Co -0.03 4.54 10.79; Co -1.92 -6.11 -10.01; Si -0.15 -0.92 -12.02; Si 5.62 0.87 -10.93; Si 5.61 0.77 10.98; Si -5.68 0.80 -10.96; Si -5.67 0.61 10.98; Co -0.10 -3.32 12.03; Co 7.46 -0.01 10.02; Co 1.78 2.91 12.03; Co -1.85 2.97 12.08; Si -3.66 -0.89 -12.02; Si 3.86 -0.89 -12.02; Co -3.73 -3.27 12.08; Si 1.72 5.31 -12.02"}, "notes_on_the_results": {"doubts": ["In a form that counts at the boundary, the pushed Co atom lies 4.8 Å from the guest. So they're nearly two separate defects, which may gain more by parting further than was allowed."]}, "run_times": ["relaxations with the learned potential PET-MAD, which propose the guest's sites, 4 runs (96 to 180 atoms): 169 to 346 s each on 16 vCPUs (AMD EPYC, Intel Xeon).", "r²SCAN relaxation, 22 runs (96 to 181 atoms): 111 to 477 s each on 8 vCPUs (AMD EPYC).", "r²SCAN single point, with a search for lower electronic states, in the DFT code, 2 runs (96 to 97 atoms): 536 to 578 s each on 8 vCPUs (AMD EPYC).", "PBEsol stresses of the perfect crystal, for its lattice, in the DFT code (3 atoms): 6 s on 16 vCPUs (AMD EPYC).", "PBEsol single point, with a search for lower electronic states, in the DFT code, 2 runs (96 to 97 atoms): 272 to 289 s each on 8 vCPUs (AMD EPYC).", "RPBE stresses of the perfect crystal, for its lattice, in the DFT code (3 atoms): 6 s on 16 vCPUs (AMD EPYC).", "RPBE single point, with a search for lower electronic states, in the DFT code, 2 runs (96 to 97 atoms): 237 to 294 s each on 8 vCPUs (AMD EPYC).", "r²SCAN single point, with a search for lower electronic states, in the DFT code, 7 runs (180 to 181 atoms): 64 to 104 s each on one H100.", "r²SCAN single point, with a search for lower electronic states, in the DFT code, 7 runs (180 to 181 atoms): 53 to 120 s each on one H200.", "PBEsol single point, with a search for lower electronic states, in the DFT code, 2 runs (181 atoms): 27 to 43 s each on one H100.", "PBEsol single point, with a search for lower electronic states, in the DFT code, 3 runs (180 to 181 atoms): 26 to 47 s each on one H200.", "RPBE single point, with a search for lower electronic states, in the DFT code, 4 runs (180 to 181 atoms): 28 to 61 s each on one H100.", "r²SCAN relaxation, 6 runs (180 to 181 atoms): 23 to 81 s each on one H100.", "r²SCAN relaxation, 6 runs (180 to 181 atoms): 19 to 29 s each on one H200.", "RPBE single point, with a search for lower electronic states, in the DFT code (180 atoms): 47 s on one H200."]}